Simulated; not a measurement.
{"formula": "ZnGaON", "space_group": "Pca2_1", "property": "point defect", "of": {"defect": "F on O's site"}, "method": {"name": "r²SCAN supercell at one k-point, searched from several starting structures in PBEsol, relaxed in VASP, given its energies by single points in our DFT code, corrected for its size, and set against HSE06's band edges", "program": "VASP 6.6.1 for the supercells' structures, with our DFT code for their energies, our DFT code for the band edges and the permittivity, and pydefect 0.10.1 for the correction", "known_error": "Twenty donors' levels were 0.15 eV from measured ones on average, but the seven deeper than 0.1 eV were 0.4 off and the worst 1.4; formation energies were 0.5 eV off for Schottky and Frenkel pairs, nearly all in halides, and a like calculation of neutral oxygen vacancies was 0.8 eV off. All those tests but the oxygen vacancies' had VASP's energies for the supercells, and not our DFT code's. The cells weren't relaxed again in our DFT code, which would usually change the energies only slightly."}, "notes": ["Charges from +1 to −1 were calculated, in a supercell of 64 atoms whose images lie 10.0 Å apart. There, at one mean-value k-point, away from Γ, VASP relaxed eleven defect structures with PBEsol, and then, with r²SCAN, the best at each charge that the defect held. A relaxation stops, often at its first step in the second functional, once it is predicted to gain under 4 meV more in the first or 8 meV in the second, and that gain is counted. One that runs out of steps may have up to 50 meV left. The size correction (after Kumagai and Oba) uses a static permittivity of 9.0 to 10.6 by axis.", "The remaining notes are on the crystal's structure and ground state.", "The gap of an oxide of Zn, Cd, In or tetravalent Sn in r²SCAN is often half the real one."], "caution": "Some of these results are doubtful; see the notes after them.", "structure": {"cell": {"a": 5.561, "b": 6.41, "c": 5.206}, "sites": [["Zn", "4a", 0.0792, 0.1336, 0], ["Ga", "4a", 0.0876, 0.6168, 0.0008], ["O", "4a", 0.0735, 0.1325, 0.3904], ["N", "4a", 0.0905, 0.6184, 0.3694]], "relaxed_in": "r²SCAN", "starting_structure": "a calculated one from the Open Quantum Materials Database"}, "values": {"host_band_gap_eV": 2.68, "stable_charges": [1, 0], "transition_levels": [{"charges": "+1/0", "above_valence_band_eV": 2.65, "below_conduction_band_eV": 0.03, "kind": "shallow donor"}], "formation_energy_with_fermi_level_at_valence_band_top_eV": {"+1": -1.47, "0": 1.18}, "formation_energy_with_fermi_level_in_mid_gap_eV": -0.13, "growth_for_these_energies": {"chemical_potentials_from_elements_at_0_K_eV": {"F": -3.89, "O": -3.27}, "in_equilibrium_with": ["elemental Zn", "solid GaN from the Materials Project", "solid ZnO from the Materials Project", "solid ZnF₂ from the Materials Project", "solid ZnGa₂O₄ from the Materials Project"]}}, "ground_state": {"method": "r²SCAN", "program": "our DFT code", "energy_above_hull_meV_per_atom": 10, "magnetic_order": "none"}, "notes_on_the_results": {"notes": ["Aligned by the mean electrostatic potential, HSE06's valence-band top lies 0.64 eV below r²SCAN's, and its conduction-band bottom 0.32 eV above r²SCAN's, whose gap is 1.72 eV with the supercell's settings. Unless it is said below, a deep level stays put while those edges move, so its depth changes by that edge's shift.", "The formation energies and levels are from single points in our DFT code with r²SCAN, at the same k-point, on the structures that VASP relaxed: the perfect cell's and the defect's at charges of +1 and −1. The elements' energies are our DFT code's too, as the chemical potentials are. The structures, the spins, the orbitals that decide which states count and the band masses are VASP's. So are r²SCAN's own gap and band edges above.", "The level (+1/0) is shallow: no deeper state of its electron was found by a search that began in PBEsol, and a hydrogen-like model with a calculated band mass of 0.2 free-electron masses binds it by roughly 0.029 eV.", "At a charge of +1, it has 1 Ga at 2.04 Å and 3 Zn at 2.18 to 2.27 Å, where O had 1 Ga at 1.93 Å and 3 Zn at 1.99 to 2.03 Å.", "By these energies the crystal can't form from N₂ and O₂ at 1000 K and 1 bar (−1.03 eV for N and −1.10 eV for O), so the growth that needs the least of those gases is taken, whether or not it is the best.", "At a charge of −1 the extra electrons spread widely from each of the search's usual starting structures that settled in PBEsol, whose conduction band lies too low. So four distorted starting structures were relaxed again at a k-point where that band lies 0.93 eV higher. The lowest structure that kept those electrons localised was relaxed in r²SCAN at the usual k-point, and kept them there too.", "With the Fermi level at the valence-band top, the formation energy is 5.19 eV at a charge of −1. By these runs that charge is never stable, and in a larger cell the defect may not keep it.", "With the Fermi level less than 1.47 eV above the valence-band top its energy is below zero, so it would form until it had pushed the Fermi level back.", "Only the nearest neighbours are listed, so longer bonds may be left out. HSE06 often makes so wide a gap too narrow, by a few tenths of an eV or, in the widest, by over 2 eV, so levels may lie further from one edge or both than is given, and one just inside the true gap may be missed. The edges' error also passes into the formation energies of charged states, and of those with a shallow or localised carrier.", "The remaining notes are on the crystal's structure and ground state.", "The crystal lies 10 meV per atom above another structure of this formula, one from our own calculations in space group P3m1."]}, "run_times": {"this_property": ["Our DFT code, r²SCAN single point (16 atoms, 48 k-points): 11 s on 4 vCPUs (AMD EPYC).", "Our DFT code, HSE06 single point (16 atoms, 54 k-points): 50 s on 16 vCPUs (AMD EPYC).", "Our DFT code, r²SCAN single point with band energies (16 atoms, 108 k-points, bands at 4 k-points): 19 s on 4 vCPUs (AMD EPYC).", "Our DFT code, r²SCAN DFPT Γ-point phonons, permittivity and Born charges with their ground state (16 atoms, 96 k-points, further k-points of its own for the field's response): 70 s on 16 vCPUs (AMD EPYC).", "pydefect, finite-size charge corrections, 11 runs: 2 to 3 s each on 4 vCPUs (AMD EPYC), summing to 29 s.", "Our DFT code, r²SCAN single point, 3 runs (64 atoms, 1 k-point): from 19 s (charged cell) to 25 s on 4 vCPUs (Intel Xeon), summing to 65 s.", "Its runs, timed or not, include those on the perfect crystal, and any on an element, but not those behind its hull of competing phases."]}}